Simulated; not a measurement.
{"formula": "InSb", "space_group": "F-43m", "property": "relaxed structure and ground state", "method": {"name": "SCAN", "program": "VASP 6.6.1", "in_general": "The crystal is relaxed with density functional theory in VASP, a plane-wave PAW code, using SCAN, a meta-GGA functional, with spin. DFT starts from a learned potential's guess (PET-MAD or PET-OMat) where that lies near the starting structure, and from the starting structure too where the guess goes far. A few collinear magnetic orders are tried wherever a moment survives, and the relaxation keeps the starting symmetry unless such an order lowers it. All this is at 0 K, for perfectly ordered crystals, without zero-point energy, spin–orbit coupling, a Hubbard U or long-range dispersion forces. VASP gives the energies, forces and stresses, and our own optimiser moves the atoms and the cell, with the stress corrected for the finite cutoff."}, "values": {"volume_Å3_per_atom": 34.78, "density_g_per_cm3": 5.65, "formation_energy_eV_per_atom": -0.178, "band_gap_eV": 0.0, "magnetic_order": "none"}, "structure": {"cell": {"a": 6.528}, "sites": [["In", "4a", 0, 0, 0], ["Sb", "4c", 0.25, 0.25, 0.25]], "relaxed_in": "SCAN", "starting_structure": "a measured one from the Crystallography Open Database", "before_relaxation": {"space_group": "F-43m", "cell": {"a": 6.487}, "sites": [["In", "4a", 0, 0, 0], ["Sb", "4c", 0.25, 0.25, 0.25]]}}, "measured": ["Measured at an unlisted temperature: a = 6.478 Å (Wyckoff, Crystal Structures, volume 1, 1963; COD 9008853). The relaxed volume is 2.3% larger.", "The calculation began from the structure of COD 1538815 (Kolm et al., Physical Review 108, 965, 1957)."], "notes_on_the_results": {"notes": ["Relaxed InSb: space group F-43m, 2 atoms in the primitive cell, 34.78 Å³ per atom, 5.65 g/cm³", "Neighbours: In has 4 Sb at 2.83 Å [tetrahedron]. Sb has 4 In at 2.83 Å [tetrahedron].", "Formation energy: −0.178 eV per atom, from tetragonal In (space group I4/mmm) and rhombohedral Sb (space group R-3m).", "Magnetism: no moments survive from a start with parallel spins.", "Band gap (SCAN): none, or under 0.05 eV, as the valence and conduction bands touch or nearly do. The density of states at the Fermi level, averaged over about 0.1 eV, is under 0.02 per eV per atom."]}, "run_times": {"this_calculation": ["VASP, SCAN single point (2 atoms, 4×4×4 k-mesh, spin-polarised, light settings): 44 s on 4 vCPUs (Intel Xeon).", "The learned potential PET-OMat, finite-difference Hessian to precondition DFT's relaxation, 2 runs (2 atoms): 8 to 11 s each on 4 vCPUs (AMD EPYC).", "VASP, SCAN relaxation, 2 runs (2 atoms, 3 steps): 1.9 min (9×9×9 k-mesh) and 2.8 min (12×12×12 k-mesh) on 4 vCPUs (Intel Xeon).", "VASP, SCAN single point with band energies (2 atoms, 9×9×9 k-mesh, bands at 256 k-points): 3.5 min on 4 vCPUs (Intel Xeon).", "Together these used 37 vCPU-minutes."]}}